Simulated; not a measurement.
{"formula": "ZnInGaSe2S2", "space_group": "C2", "property": "band gap", "method": {"name": "HSE06, without phonons or spin–orbit coupling, but for the values that name the coupling", "program": "dft", "known_error": "In our tests on 150 semiconductors to which it gave 1 to 4 eV, HSE06 missed the measured gap by 0.3 eV on average, and was up to about 1 eV too narrow in ionic ones."}, "notes": ["In our tests on 16 gaps under 4 eV, HSE06 with the coupling was 0.2 eV narrower than measured on average, and it can be 1 eV narrower in an ionic crystal."], "structure": {"cell": {"a": 7.875, "b": 10.731, "c": 5.643, "beta": 134.23}, "sites": [["Zn", "2a", 0, 0, 0], ["In", "2a", 0, 0.5042, 0], ["Ga", "2b", 0, 0.7602, 0.5], ["Se", "4c", 0.2279, 0.1433, 0.4767], ["S", "4c", 0.2326, 0.8715, 0.9844]], "relaxed_in": "r²SCAN", "starting_structure": "a calculated one from the Open Quantum Materials Database"}, "values": {"band_gap_eV": 2.51, "gap_type": "direct", "valence_top_at": "Γ", "conduction_bottom_at": "Γ", "least_direct_gap_eV": 2.51, "band_gap_with_spin_orbit_eV": 2.45}, "ground_state": {"method": "r²SCAN", "program": "dft", "energy_above_hull_meV_per_atom": 18, "band_gap_eV": 2.01, "magnetic_order": "none"}, "notes_on_the_results": {"notes": ["The gap with spin–orbit coupling is HSE06's, less the 0.06 eV that the coupling takes from the gap in r²SCAN on this structure."]}, "run_times": {"this_property": ["HSE06 single point with band energies (7 atoms, 60 k-points, bands at 3 k-points): 26 s on 16 vCPUs (AMD EPYC).", "r²SCAN+SOC single point with band energies (7 atoms, 60 k-points, with a search for the band edges over many further k-points): 28 s on 16 vCPUs (AMD EPYC).", "Together these used 14 vCPU-minutes.", "Of these, the runs added for a study of the band edges with spin–orbit coupling (methods run: r²SCAN+SOC) used 7.5 vCPU-minutes.", "A calculation may also rest on runs that weren't added for it."]}}